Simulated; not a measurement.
{"formula": "Ca4BiAsI2", "space_group": "P2/m", "property": "refractive index and optical absorption", "method": {"name": "r²SCAN with spin–orbit coupling, by independent particles, with the shift that would give HSE06's gap without the coupling, and without excitons, local fields or phonons", "program": "dft", "known_error": "In our tests it missed 15 measured gaps of compounds of Tl, Pb or Bi by 0.4 eV on average, mostly too low, and eight refractive indices were 4% too high."}, "notes": ["Each transition is smeared by 0.1 eV, which limits how well an onset is placed.", "The remaining notes are on the crystal's structure and ground state.", "The ground state's two gaps alone don't show whether spin–orbit coupling has inverted the bands.", "Without spin–orbit coupling, the gap in r²SCAN+rVV10 of a compound of Pb, Bi or Po can be far wider than the real one, as it is in PbTe and Bi₂Te₃.", "With spin–orbit coupling a gap in r²SCAN+rVV10 is usually too narrow, unless the bands are inverted, so it needn't be nearer the real one than the gap without."], "caution": "Some of these results are doubtful; see the notes after them.", "values": {"refractive_index_at_long_wavelengths": 2.53, "electronic_permittivity": 6.41, "refractive_index_at_589_nm": 2.95, "refractive_index_at_589_nm_by_polarisation": {"perpendicular to the ab plane": 2.82, "along b": 2.92, "along a": 3.09}, "birefringence_at_long_wavelengths": 0.056, "birefringence_at_589_nm": 0.272, "abbe_number": null, "onset_of_direct_absorption_at_1_per_μm_eV": 1.59, "onset_above_band_gap_eV": 0.39, "onset_of_direct_absorption_at_10_per_μm_eV": 2.47, "direct_absorption_at_589_nm_per_μm": 4.5, "efficiency_of_an_ideal_solar_cell_0.5_μm_thick_by_direct_absorption_percent": 23.5}, "structure": {"cell": {"a": 7.826, "b": 4.499, "c": 7.891, "beta": 109.33}, "sites": [["Ca", "2m", 0.2786, 0, 0.8002], ["Ca", "2n", 0.2498, 0.5, 0.2049], ["Bi", "1a", 0, 0, 0], ["As", "1e", 0.5, 0.5, 0], ["I", "1f", 0, 0.5, 0.5], ["I", "1g", 0.5, 0, 0.5]], "relaxed_in": "r²SCAN+rVV10", "starting_structure": "a calculated one from the Alexandria database"}, "ground_state": {"method": "r²SCAN+rVV10", "program": "dft", "energy_above_hull_meV_per_atom": 32, "magnetic_order": "none"}, "notes_on_the_results": {"notes": ["Every transition is moved up by 0.29 eV, which without the coupling would make the least direct gap 1.52 eV, as in HSE06. The coupling narrows r²SCAN's least direct gap by 0.30 eV, to 0.93 eV, which the shift makes 1.22 eV. It narrows r²SCAN's band gap by 0.30 eV, and the same change turns the 1.49 eV in HSE06 into 1.20 eV.", "Direct absorption that is under 1 per μm, but can still matter in a thick piece, begins at the least direct gap of 1.22 eV.", "Some polarisation reaches 1 per μm at 1.33 eV, and at 1.83 eV all of them do, a spread of 0.50 eV. The first polarisation lies along b and the last at 15° from c, 90° apart.", "Up to 8 eV, the mean ε₂, smoothed by 0.1 eV, has peaks of 7.4 at 4.0 eV and 6.5 at 5.2 eV.", "Light of 589 nm lies above the direct gap, so the index there is the real part of a complex one, which we haven't tested and which can change fast with the wavelength. The mean index rises by 0.1875 from 656 to 486 nm, for an Abbe number of 10.4, which doesn't count, since the crystal absorbs at or near those wavelengths.", "Sunlight (AM1.5G) offers 40.2 mA/cm² above the band gap of 1.20 eV, of which a film 500 nm thick on a mirror, with no reflection at its front, absorbs 28.6. With only the radiative loss of a perfect absorber with that gap, a film's efficiency would be 23.5%.", "Without the coupling, by the same functional and shift, absorption would reach 1 per μm at 1.99 eV, which is 0.50 eV above its band gap of 1.49 eV; the spread between polarisations would be 0.60 eV; at 589 nm the absorption would be 1.6 per μm and the index 2.90; a film's efficiency would be 21.8%."]}, "run_times": {"this_property": ["r²SCAN single point, 2 runs (8 atoms): 13 s (32 k-points) and 19 s (144 k-points) on 4 vCPUs (Intel Xeon).", "r²SCAN single point with band energies, 2 runs (8 atoms, 32 k-points): 14 s (bands at 19 k-points) and 34 s (bands at 94 k-points) on 4 vCPUs (Intel Xeon).", "HSE06 single point with band energies (8 atoms, 54 k-points, bands at 3 k-points): 37 s on 16 vCPUs (Intel Xeon).", "r²SCAN+SOC single point with band energies (8 atoms, 32 k-points, with a search for the band edges over many further k-points): 17 s on 16 vCPUs (Intel Xeon).", "r²SCAN+SOC single point with independent-particle optics (8 atoms, 150 k-points, 1,200-point k-mesh for the optics, 236 bands): 7.3 min on 16 vCPUs (Intel Xeon).", "r²SCAN single point with independent-particle optics (8 atoms, 150 k-points, 1,200-point k-mesh for the optics, 118 bands): 99 s on 16 vCPUs (Intel Xeon).", "r²SCAN single point with independent-particle optics (8 atoms, 60 k-points, 30-point k-mesh for the optics, 118 bands, k·p interpolation between the k-points): 2.2 min on 4 vCPUs (Intel Xeon).", "Together these used 2.9 vCPU-hours."]}}